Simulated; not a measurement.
{"film": "amorphous Si₄O₅N₂", "guest": "Ta", "charge": "0", "method": "Plane-wave PAW DFT in our DFT code, at Γ, in fixed periodic cells with one added atom of the guest. Many starts were proposed by a learned potential, and r²SCAN found every structure here, with a cutoff of 330 eV, coarse grids and a held total spin. Energies are single points at those structures, with a free spin and the program's search for lower electronic states, in r²SCAN, r²SCAN+rVV10 and PBEsol at 570 eV, and in HSE06 and DD-PBE0 at 510 eV. (The cutoffs are smooth, and the program's warnings quote their upper ends, 10% higher.) Another method may prefer another site, spin or path than r²SCAN's. DD-PBE0 is PBE0 with 1/ε∞ of exact exchange, here 0.39. A full shell with a wide gap was tested for a magnetic state only in r²SCAN. There is no spin–orbit coupling, and no thermal or zero-point term. A cell's highest filled and lowest empty Kohn–Sham levels are given where they lie at the guest, shifted for its images, which can put them outside the gap.", "cells": "The film is modelled by 6 periodic cells, with no surface, which were chosen from 32 for a low energy, a wide gap and few dangling bonds. First learned NEP potentials quenched them from the melt at a median rate of about 4 K/ps and a chosen density, with springs against gas molecules, and the learned PET-MAD-S 1.6 annealed those. r²SCAN, in an earlier build of our DFT code, then aged each by keeping whichever of over 100 local disturbances lowered it, and r²SCAN+rVV10 relaxed it to zero stress. This record uses 2 of them.", "check_against_measurements": "This film and charge haven't been checked. In the method's main check, which it missed, singly charged ions' barriers in SiO₂ and As₂Se₃ were about a quarter too low. Six looser comparisons were from 56% too low to 31% too high, and four disputed or doubtful measurements were missed by factors of 2 to 9.", "known_errors": "Cells' barriers scatter by a median 21% of their mean. A missed chain leaves a barrier too high, and a missed site too low. Searched twice as hard from another seed, 11 barriers under 2.8 eV moved by a mean of 7% (37% at worst). Higher ones are usually too high: 11 moved by a mean of 12% (39% at worst), mostly downwards. The RPA, at r²SCAN's structures, differed from 113 full shells' barriers by a mean of 4%, and VASP's r²SCAN from 14 barriers by 1%. In cells four times as large, 9 barriers at charge +1 moved by a mean of 1.4%, and 3 other saddles weren't found again. Real films have rarer and deeper traps, and other defects, than a few small cells do.", "film_alone": {"atoms_in_a_cell": {"N": 20, "O": 50, "Si": 40}, "density_g_per_cm3": 2.5, "r²SCAN_permittivity_at_Γ_as_a_median_of_three_cells": {"static": 4.71, "optical": 2.55}, "gap_at_Γ_eV": {"r²SCAN": 4.7, "r²SCAN+rVV10": 4.6, "PBEsol": 4.09, "HSE06": 5.65, "DD-PBE0": 7.7}}, "definitions": "A cell's barrier is the highest top on the lowest chain of hops found that takes the guest from its lowest site to a site at least 10 Å away, and counts from the lowest site. The search, in r²SCAN, pulled the guest from the low sites in many directions, ran elastic bands between some of them, converged the saddles that mattered, and relaxed to both sides of each. The other methods were run only at the first site and r²SCAN's one or two highest tops, so they can miss their own highest. It's that atom's own barrier, with no field and no other defect. The charge is the whole cell's, and the barrier has no correction for its images. The film's strain energy is that of its atoms as they stand, with the guest taken away, over the untouched film. Its lasting change compares the last site with the first, each emptied and relaxed. Two of the film's atoms count as bonded up to 0.33 Å over their covalent radii's sum, unless both are Si, Ge, B or P and they share two or more N, O or C neighbours. A bond is listed as broken or made only if their distance also changes by over 0.5 Å, and a metal's contacts with metals, Si or Ge aren't listed.", "this_charge's_mean_energy_over_the_stablest_at_mid-gap_eV": {"r²SCAN": 0.0, "HSE06": 0.07}, "mean_barrier_eV": {"r²SCAN": 3.88, "r²SCAN+rVV10": 3.89, "PBEsol": 3.93, "HSE06": 3.84, "DD-PBE0": 3.82}, "methods_spread_percent_of_r²SCAN's": 3, "methods_agree_on_the_cells'_order": true, "rates": {"about": "log₁₀ of the rate a second of such a move, from each method's mean barrier, with an assumed prefactor of 10¹³ a second, no field, and the film and the charge unchanged. An error of 0.2 eV is 1.5 powers of ten at 400 °C.", "100 °C": {"r²SCAN": -39.4, "r²SCAN+rVV10": -39.5, "PBEsol": -40.1, "HSE06": -38.9, "DD-PBE0": -38.6, "r²SCAN's_slowest_and_fastest_cells": [-50.1, -28.6]}, "400 °C": {"r²SCAN": -16.0, "r²SCAN+rVV10": -16.1, "PBEsol": -16.4, "HSE06": -15.7, "DD-PBE0": -15.6, "r²SCAN's_slowest_and_fastest_cells": [-22.0, -10.0]}}, "by_cell": {"cell 1": {"search": "9 paths that a learned potential proposed, 824 pulls (276 of them drawing together atoms of the film that had lost a bond) and 28 bands met 351 sites and 80 converged saddles, in 31,905 force calls, of which the last 7,574 gained little or nothing.", "barrier_eV": {"r²SCAN": 3.08, "r²SCAN+rVV10": 3.1, "PBEsol": 3.17, "HSE06": 3.05, "DD-PBE0": 3.1}, "r²SCAN": {"lowest_site": {"film's_bonds_changed": {"broken": {"Si–N": 2, "Si–O": 2}, "made": {"Si–N": 1}}, "neighbours_Å": "O 1.88, O 2.08, O 2.12, N 2.18, Si 2.36", "guest's_Bader_charge_e": 1.94, "cell's_moment_μB": 1.0, "guest's_Hirshfeld_moment_μB": 0.47, "highest_filled_level": {"over_the_film's_valence_edge_eV": 2.53, "share_on_the_guest": 0.36}, "lowest_empty_level": {"over_the_film's_valence_edge_eV": 3.78, "share_on_the_guest": 0.37}, "film's_strain_energy_eV": 10.77, "atoms_within_3.6_Å_of_the_guest_xyz": "O 0.23 -1.50 -1.11; O 0.63 1.31 -1.49; O 1.27 1.13 1.25; N 0.04 -0.86 2.00; Si -2.30 0.33 0.42; Si -0.93 1.69 -1.52; Si 1.39 -0.05 2.51; N -2.55 -1.34 1.07; Si -1.54 -1.26 2.53; O 3.27 -0.22 -0.41; Si -0.41 -2.72 -1.92; Si 2.11 2.50 0.88; O -1.22 3.19 -0.94"}, "highest_top": {"distance_from_the_lowest_site_Å": 7.7, "film's_bonds_changed_since_then": {"broken": {"Si–N": 1, "Si–O": 1}, "made": {"Si–N": 2, "Si–O": 1}}, "neighbours_Å": "O 1.72, O 2.28, O 2.32, Si 2.65", "cell's_moment_μB": 1.0, "guest's_Hirshfeld_moment_μB": 0.92, "highest_filled_level": {"over_the_film's_valence_edge_eV": 2.0, "share_on_the_guest": 0.39}, "lowest_empty_level": {"over_the_film's_valence_edge_eV": 3.42, "share_on_the_guest": 0.78}, "film's_strain_energy_eV": 8.98, "atoms_within_3.6_Å_of_the_guest_xyz": "O 1.09 -0.65 1.16; O -0.23 0.28 -2.25; O -1.62 1.52 -0.64; Si -2.11 1.20 1.05; Si -1.73 1.14 -2.21; O -1.11 2.21 1.93; N -3.25 -0.24 1.36; O -1.80 -2.41 1.93"}, "hops": [{"top_eV": 2.56, "neighbours_at_the_top_Å": "O 1.74, O 1.89, O 2.14, Si 2.39, O 2.77, N 2.97, Si 3.04", "next_site_eV": 1.78, "neighbours_there_Å": "O 1.71, O 1.96, O 2.23, Si 2.58", "guest_moves_Å": 2.3, "film's_largest_move_Å": 2.8, "lesser_sites_passed": 1}, {"top_eV": 2.94, "neighbours_at_the_top_Å": "O 1.77, O 2.08, O 2.21", "next_site_eV": 2.39, "neighbours_there_Å": "O 1.88, O 2.07, O 2.10, O 2.58", "guest_moves_Å": 0.7, "film's_largest_move_Å": 1.9, "lesser_sites_passed": 1}, {"top_eV": 2.84, "neighbours_at_the_top_Å": "O 1.85, O 2.18, N 2.45, N 2.97", "next_site_eV": 2.33, "neighbours_there_Å": "O 1.85, N 2.21, N 2.22, Si 2.59", "guest_moves_Å": 2.9, "film's_largest_move_Å": 0.5, "lesser_sites_passed": 4}, {"top_eV": 2.79, "neighbours_at_the_top_Å": "O 1.78, N 2.20, N 2.27, Si 2.64", "next_site_eV": 1.3, "neighbours_there_Å": "O 1.74, N 2.20, O 2.20, O 2.35, Si 2.44", "guest_moves_Å": 2.7, "film's_largest_move_Å": 4.6, "lesser_sites_passed": 1}, {"top_eV": 3.08, "neighbours_at_the_top_Å": "O 1.72, O 2.28, O 2.32, Si 2.65", "next_site_eV": 2.38, "neighbours_there_Å": "O 1.81, O 2.25, O 2.63", "guest_moves_Å": 2.4, "film's_largest_move_Å": 2.1, "lesser_sites_passed": 1}, {"top_eV": 3.07, "neighbours_at_the_top_Å": "O 1.80, O 2.15, O 2.16", "next_site_eV": 2.44, "neighbours_there_Å": "O 1.82, O 1.93, O 2.19, Si 2.69, O 2.92", "guest_moves_Å": 2.4, "film's_largest_move_Å": 1.0, "lesser_sites_passed": 3}], "film's_bonds_changed_at_the_end": {"broken": {"Si–N": 1, "Si–O": 2}, "made": {"Si–N": 2, "Si–O": 2}}, "lasting_change_in_the_film_eV": -0.04}}, "cell 2": {"search": "11 paths that a learned potential proposed, 1800 pulls (815 of them drawing together atoms of the film that had lost a bond) and 34 bands met 621 sites and 144 converged saddles, in 67,704 force calls, of which the last 7,851 gained little or nothing.", "barrier_eV": {"r²SCAN": 4.67, "r²SCAN+rVV10": 4.68, "PBEsol": 4.68, "HSE06": 4.63, "DD-PBE0": 4.54}, "r²SCAN": {"lowest_site": {"film's_bonds_changed": {"broken": {"Si–N": 3, "Si–O": 1}, "made": {"Si–Si": 1}}, "neighbours_Å": "O 1.88, N 1.98, N 2.02, N 2.15, O 2.27", "cell's_moment_μB": 1.0, "guest's_Hirshfeld_moment_μB": 0.23, "highest_filled_level": {"over_the_film's_valence_edge_eV": 1.66, "share_on_the_guest": 0.18}, "lowest_empty_level": {"over_the_film's_valence_edge_eV": 2.76, "share_on_the_guest": 0.34}, "film's_strain_energy_eV": 12.9, "atoms_within_3.6_Å_of_the_guest_xyz": "O -0.69 -0.21 1.74; N 0.60 1.85 -0.42; N -0.16 -1.05 -1.72; N -2.02 0.37 -0.64; O 1.14 -1.74 0.92; Si 2.16 1.22 0.16; Si -1.76 -0.37 -2.15; Si -1.74 0.47 2.70; Si 1.19 -1.92 -2.34; Si 0.46 3.04 -1.59; Si -3.39 0.97 0.21"}, "highest_top": {"distance_from_the_lowest_site_Å": 6.7, "film's_bonds_changed_since_then": {"broken": {"Si–N": 2, "Si–O": 1, "Si–Si": 1}, "made": {"Si–N": 3, "Si–O": 2}}, "neighbours_Å": "N 2.04, O 2.11, O 2.22, O 2.37, Si 2.48", "guest's_Bader_charge_e": 1.63, "cell's_moment_μB": 3.0, "guest's_Hirshfeld_moment_μB": 1.51, "lowest_empty_level": {"over_the_film's_valence_edge_eV": 3.18, "share_on_the_guest": 0.58}, "film's_strain_energy_eV": 7.43, "atoms_within_3.6_Å_of_the_guest_xyz": "N -1.41 1.32 0.67; O -0.57 -1.51 1.37; O 1.02 -0.34 -1.94; O 1.00 -2.12 -0.34; Si 1.20 1.59 1.48; Si -0.23 -2.95 0.44; Si 1.75 -1.92 -1.79; Si -2.56 1.86 -0.47; O -1.80 1.91 -1.91; Si -1.99 -1.51 2.20; Si -1.37 2.53 1.82; N 2.26 0.72 2.53"}, "hops": [{"top_eV": 3.03, "neighbours_at_the_top_Å": "O 1.86, N 2.00, Si 2.38, N 2.63, O 2.90", "next_site_eV": 0.1, "neighbours_there_Å": "O 1.85, N 2.07, O 2.41, Si 2.54, Si 2.66", "guest_moves_Å": 2.0, "film's_largest_move_Å": 3.0, "lesser_sites_passed": 7}, {"top_eV": 3.11, "top_is": "the highest point of a pull or a band, as no saddle converged", "neighbours_at_the_top_Å": "N 1.76, O 2.45, N 2.64, Si 2.72, Si 2.96, Si 3.29", "next_site_eV": 1.31, "neighbours_there_Å": "N 1.77, Si 2.46, N 2.46, Si 2.51, N 2.76", "guest_moves_Å": 2.1, "film's_largest_move_Å": 1.4, "lesser_sites_passed": 4}, {"top_eV": 3.19, "neighbours_at_the_top_Å": "N 1.76, Si 2.50, Si 2.53, O 2.93", "next_site_eV": 1.07, "neighbours_there_Å": "N 1.77, O 2.22, O 2.46, Si 2.52, Si 2.53", "guest_moves_Å": 2.3, "film's_largest_move_Å": 0.5}, {"top_eV": 4.01, "top_is": "the highest point of a pull or a band, as no saddle converged", "neighbours_at_the_top_Å": "N 2.11, N 2.17, Si 2.21, N 2.23, O 2.27, Si 2.57", "next_site_eV": 0.87, "neighbours_there_Å": "O 1.86, N 2.04, N 2.05, N 2.12, O 2.45", "guest_moves_Å": 2.4, "film's_largest_move_Å": 2.4, "lesser_sites_passed": 4}, {"top_eV": 4.22, "top_is": "a site with next to no barrier beside it", "neighbours_at_the_top_Å": "O 2.17, N 2.18, O 2.19, O 2.38, N 2.48, Si 2.58, N 2.62, O 2.63", "next_site_eV": 1.68, "neighbours_there_Å": "O 1.90, O 1.92, N 2.09, Si 2.55, N 2.75", "guest_moves_Å": 1.9, "film's_largest_move_Å": 1.8, "lesser_sites_passed": 4}, {"top_eV": 4.67, "neighbours_at_the_top_Å": "N 2.04, O 2.11, O 2.22, O 2.37, Si 2.48", "next_site_eV": 2.53, "neighbours_there_Å": "N 2.06, N 2.13, O 2.16, O 2.20", "guest_moves_Å": 6.5, "film's_largest_move_Å": 2.3, "lesser_sites_passed": 10}], "film's_bonds_changed_at_the_end": {"broken": {"Si–N": 2, "Si–O": 1, "Si–Si": 1}, "made": {"Si–N": 3, "Si–O": 2}}, "lasting_change_in_the_film_eV": 0.94}}}, "doubts": ["Some of these results are doubtful; see the notes after them."], "notes_on_the_results": {"doubts": ["At the highest top in cell 2, in r²SCAN, r²SCAN+rVV10, PBEsol and HSE06, an electron lies in the film, away from the guest.", "At the highest top in cell 2, in DD-PBE0, much of the spin lies in the film, away from the guest.", "At the highest top in cell 2, the state in r²SCAN, r²SCAN+rVV10, PBEsol, HSE06 and DD-PBE0 has a moment of about 3 μB, but the structure was found with 1.", "In cell 2 the guest leaves the film damaged, so a lower way probably exists, which may be a collective one.", "In the single step over the highest top in cell 2, one of the film's atoms moves 1.5 Å, and the guest only 0.3 Å. That may be what frees the guest, or a lower chain may avoid it."]}, "run_times": ["further relaxations at one charge, in r²SCAN at the searches' cutoff, in our DFT code, 2 runs (111 atoms): 119 to 173 s each on one H100.", "a stretch of the search for hops, in r²SCAN at the searches' cutoff, in our DFT code, 10 runs (111 atoms): 857 to 4,238 s each on one H100.", "searches for saddles and their ends with a learned potential, and not DFT, 4 runs (111 atoms): 270 to 620 s each on one shared H100.", "saddles from proposed paths, in r²SCAN at the searches' cutoff, in our DFT code, 2 runs (111 atoms): 589 to 707 s each on one H100.", "bands that could complete a lower chain, in r²SCAN at the searches' cutoff, in our DFT code, 3 runs (111 atoms): 121 to 182 s each on one H100.", "single points in r²SCAN, with the search for lower states, in our DFT code, 8 runs (110 to 111 atoms): 38 to 890 s each on 8 vCPUs (AMD EPYC 9755).", "single points in r²SCAN, then r²SCAN+rVV10, then PBEsol, with the search for lower states, in our DFT code, 5 runs (111 atoms): 223 to 478 s each on 8 vCPUs (AMD EPYC 9755).", "single points in HSE06, then DD-PBE0, with the search for lower states, in our DFT code, 5 runs (111 atoms): 32 to 56 s each on one H100.", "relaxations of the film with the guest taken out, in r²SCAN at the searches' cutoff, in our DFT code, 2 runs (110 atoms): 283 to 357 s each on 4 vCPUs (AMD EPYC 9755)."]}